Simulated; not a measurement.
{"formula": "Ge4SiS6", "space_group": "Cc", "property": "second-order optical susceptibility", "method": {"name": "r²SCAN perturbation theory to third order, for the electrons at low frequency with the ions held, on the structure from r²SCAN+rVV10", "program": "The DFT code, with our own scripts for the figures over directions", "known_error": "In our tests on 17 crystals with gaps over 1.5 eV in r²SCAN, a main entry was typically 15% from the one measured with infrared light and at worst 3 times it, in NaNO₂, and small entries were far rougher."}, "notes": ["The response has local fields but no excitons, and keeps r²SCAN's own gap, which is about 1.8 eV on its k-mesh, though a mesh can miss the band edges.", "d is half of χ⁽²⁾, in Voigt's notation with x along a, y along b and z normal to both. Symmetry, and Kleinman's at low frequency, gives the entries that aren't listed, and all change sign in the inverted crystal.", "A powder's d is Kurtz and Perry's root mean square over orientations, which ignores phase matching. The largest d is a size, without its sign.", "The remaining notes are on the crystal's structure and ground state.", "The gap in r²SCAN+rVV10 is typically 20 to 30% too narrow, by our tests."], "structure": {"cell": {"a": 13.762, "b": 6.585, "c": 12.298, "beta": 110.94}, "sites": [["Ge", "4a", 0, 0.0534, 0], ["Ge", "4a", 0.0424, 0.3742, 0.2851], ["Ge", "4a", 0.2261, 0.2797, 0.7194], ["Ge", "4a", 0.3701, 0.0943, 0.0613], ["Si", "4a", 0.3175, 0.2331, 0.2897], ["S", "4a", 0.0644, 0.2469, 0.4642], ["S", "4a", 0.2306, 0.2474, 0.11], ["S", "4a", 0.2505, 0.0004, 0.8622], ["S", "4a", 0.3068, 0.4968, 0.3863], ["S", "4a", 0.3717, 0.2288, 0.6609], ["S", "4a", 0.4812, 0.2301, 0.3225]], "relaxed_in": "r²SCAN+rVV10", "starting_structure": "a calculated one from the Alexandria database"}, "values": {"powder_d_pm_per_V": 9.22, "largest_d_with_pump_and_harmonic_polarised_alike_pm_per_V": 15.3, "light_polarised_for_that_d": "at θ = 72° from z and φ = 180° from x", "d_pm_per_V": {"d33": -14.7, "d11": -11.4, "d31": 7.59, "d32": 6.98, "d13": 1.66, "d12": 1.12}, "refractive_indices_for_light_polarised": {"at θ = 82° from z and φ = 180° from x": 2.623, "along b": 2.743, "at θ = 8° from z and φ = 0° from x": 2.811}, "miller_ratio_pm_per_V": 0.035}, "ground_state": {"method": "r²SCAN+rVV10", "program": "dft", "energy_above_hull_meV_per_atom": 123, "magnetic_order": "none"}, "notes_on_the_results": {"notes": ["Miller's ratio is the powder's d over the cube of the mean linear susceptibility. The run bounds its own numerical error at 0.04 pm/V in an entry of d."]}, "run_times": {"this_property": ["r²SCAN DFPT Raman tensors and χ⁽²⁾ with their ground state (22 atoms, 32 k-points, further k-points of its own for the field's response): 5.9 min on 16 vCPUs (AMD EPYC)."]}}